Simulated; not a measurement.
{"formula": "Li3Co(CO3)(PO4)", "space_group": "P2_1/m", "property": "refractive index and optical absorption", "method": {"name": "r²SCAN+U by independent particles, moved to HSE06's gap, without excitons, local fields, phonons or spin–orbit coupling", "program": "dft", "known_error": "We have no test on magnets, and in our tests on 54 other crystals with direct gaps over 1.2 eV, it missed the refractive index measured below the gap by 3% on average."}, "notes": ["In a magnet one shift for all transitions is crude, and those within an ion's own shell, which colour many such crystals, are missing.", "The onsets share the error of HSE06's gap. In our tests on 44 magnetic insulators of 3d metals, HSE06 missed the measured gap, mostly an edge of absorption, by 0.7 eV on average, and was usually too wide.", "The remaining notes are on the crystal's structure and ground state.", "In our tests on oxides, the gap in r²SCAN with a U missed measured ones by 0.5 eV on average, and was about as often too wide as too narrow.", "r²SCAN+U can choose the wrong magnetic order, or give one to a crystal that really has none."], "structure": {"cell": {"a": 4.926, "b": 6.35, "c": 8.402, "beta": 96.49}, "sites": [["Li", "2e", 0.2004, 0.25, 0.1036], ["Li", "4f", 0.2669, 0.5153, 0.7269], ["Co", "2e", 0.784, 0.25, 0.6688], ["C", "2e", 0.6706, 0.25, 0.9599], ["P", "2e", 0.2649, 0.25, 0.4095], ["O", "2e", 0.1614, 0.25, 0.5734], ["O", "2e", 0.4872, 0.25, 0.8361], ["O", "2e", 0.5817, 0.25, 0.4322], ["O", "2e", 0.5996, 0.25, 0.1023], ["O", "2e", 0.9207, 0.25, 0.933], ["O", "4f", 0.1585, 0.062, 0.3031]], "relaxed_in": "r²SCAN+U (U = 2.3 eV on Co)", "starting_structure": "a calculated one from the Materials Project"}, "values": {"refractive_index_at_long_wavelengths": 1.64, "electronic_permittivity": 2.68, "refractive_index_at_589_nm": 1.65, "refractive_index_at_589_nm_by_polarisation": {"along b": 1.6, "at 28° from a": 1.66, "at 21° from c": 1.69}, "birefringence_at_long_wavelengths": 0.089, "birefringence_at_589_nm": 0.093, "abbe_number": 62, "onset_of_direct_absorption_at_1_per_μm_eV": 5.81, "onset_above_band_gap_eV": 0.94, "onset_of_direct_absorption_at_10_per_μm_eV": 6.52, "direct_absorption_at_589_nm_per_μm": 0, "efficiency_of_an_ideal_solar_cell_0.5_μm_thick_by_direct_absorption_percent": 0.0}, "ground_state": {"method": "r²SCAN+U", "program": "dft", "energy_above_hull_meV_per_atom": 52, "magnetic_order": "antiferromagnetic"}, "notes_on_the_results": {"notes": ["Every transition is moved up by 1.10 eV, which makes the least direct gap 4.90 eV, as in HSE06. The band gap in HSE06 is 4.87 eV, and without phonons nothing is absorbed between the two.", "The transition across r²SCAN+U's least direct gap is forbidden or nearly so: its Kane energy 2|p|²/m is under 0.01 eV. No transition at that point up to 3.0 eV higher has a mean Kane energy of 1 eV.", "Direct absorption that is under 1 per μm, but can still matter in a thick piece, begins at the least direct gap of 4.90 eV.", "Some polarisation reaches 1 per μm at 4.90 eV, and each has done so by 5.93 eV. But they don't all reach it at once until 6.22 eV.", "Up to 12 eV, the mean ε₂, smoothed by 0.1 eV, has peaks of 0.43 at 6.5 eV, 1.3 at 7.1 eV, 0.57 at 7.6 eV and 2.8 at 9.1 eV."]}, "run_times": {"this_property": ["HSE06 single point with band energies (52 atoms, 12 k-points, bands at 5 k-points, spin-polarised): 2.4 min on 16 vCPUs (AMD EPYC).", "r²SCAN+U single point with independent-particle optics (52 atoms, 72 k-points, 300 bands, k·p interpolation between the k-points, spin-polarised): 7.4 min on 16 vCPUs (Intel Xeon).", "r²SCAN+U single point with independent-particle optics (52 atoms, 72 k-points, 1 k-point for the optics, 99 empty bands, spin-polarised): 5.1 min on 16 vCPUs (Intel Xeon).", "Together these used 4.0 vCPU-hours."]}}